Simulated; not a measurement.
{"formula": "YFe3", "space_group": "R-3m", "property": "relaxed structure and ground state", "method": {"name": "revPBE+D3", "program": "dft", "in_general": "The crystal is relaxed with density functional theory in a plane-wave PAW code, using revPBE+D3, with spin. That is revPBE, a GGA functional, with the D3(BJ) correction for dispersion forces. DFT starts from a learned potential's guess (PET-MAD or PET-OMat) where that lies near the starting structure, and from the starting structure too where the guess goes far. A few collinear magnetic orders are tried wherever a moment survives, and the relaxation keeps the starting symmetry unless such an order lowers it. All this is at 0 K, for perfectly ordered crystals, without zero-point energy, spin–orbit coupling or a Hubbard U."}, "structure": {"cell": {"a": 5.016, "c": 23.999}, "sites": [["Y", "3a", 0, 0, 0], ["Y", "6c", 0, 0, 0.1419], ["Fe", "3b", 0, 0, 0.5], ["Fe", "6c", 0, 0, 0.3327], ["Fe", "18h", 0.1667, 0.8333, 0.4149]], "relaxed_in": "revPBE+D3", "starting_structure": "a calculated one from the Materials Project", "before_relaxation": {"space_group": "R-3m", "cell": {"a": 5.147, "c": 24.315}, "sites": [["Y", "3a", 0, 0, 0], ["Y", "6c", 0, 0, 0.142], ["Fe", "3b", 0, 0, 0.5], ["Fe", "6c", 0, 0, 0.3326], ["Fe", "18h", 0.166, 0.834, 0.4143]]}}, "values": {"volume_Å3_per_atom": 14.52, "density_g_per_cm3": 7.33, "formation_energy_eV_per_atom": -0.075, "band_gap_eV": 0.0, "magnetic_order": "ferromagnetic", "net_spin_moment_μB_per_formula_unit": 5.19, "largest_atomic_spin_moment_μB": 2.17}, "notes_on_the_results": {"notes": ["Relaxed YFe₃: space group R-3m, 12 atoms in the primitive cell, 14.52 Å³ per atom, 7.33 g/cm³", "Neighbours: Y1 has 18 Fe (6 at 2.90 and 12 at 3.18 Å) and 2 Y at 3.41 Å. Y2 has 12 Fe (6 at 2.90, 3 at 2.96 and 3 at 3.01 Å) and 4 Y (3 at 3.13 and 1 at 3.41 Å). Fe1 has 6 Fe at 2.50 Å and 6 Y at 2.96 Å [icosahedron]. Fe2 has 9 Fe (3 at 2.42, 3 at 2.45 and 3 at 2.90 Å) and 3 Y at 2.90 Å. Fe3 has 7 Fe at 2.42 to 2.51 Å and 5 Y (2 at 2.90, 1 at 3.01 and 2 at 3.18 Å) [icosahedron].", "Formation energy: −0.075 eV per atom, from hcp Y (space group P6_3/mmc) and ferromagnetic bcc Fe (space group Im-3m).", "Magnetism: ferromagnetic, with a net moment of 5.19 μB per formula unit (μ₀M = 1.042 T). The moments within atomic spheres, whose radii are about 0.4 of each atom's shortest bond and so grow with it, are Y1 −0.21, Y2 −0.28, Fe1 1.77, Fe2 2.17, Fe3 1.91 μB. The opposed moments on Y are too small to count in the order's name, and over 0.5 μB they would make it ferrimagnetic.", "This is the lowest state found from 19 collinear starts. On the structure relaxed from parallel spins, rougher runs with fewer k-points give the states these energies in meV per Fe, by the share of pairs that are opposed: parallel, 0; none of Fe2–Fe3 at 2.42 Å, all at 2.45 Å and none of Fe1–Fe3 at 2.50 Å, +49; all of Fe2–Fe3 at 2.42 Å, none at 2.45 Å and none of Fe1–Fe3 at 2.50 Å, +62. With each relaxed and with the full k-points, the best other state lies 45 meV per Fe higher. The list leaves out further states, from +78 up.", "Band gap (revPBE+D3): none, so it is a metal. The density of states at the Fermi level, averaged over about 0.1 eV, is 0.90 per eV per atom. Its spin polarisation is 11%, in favour of the majority spin."]}, "run_times": {"this_calculation": ["revPBE+D3 single point, 15 runs: from 7 s (12 atoms, 64 k-points, spin-polarised) to 38 s (24 atoms, 98 k-points, spin-polarised, light settings) on 4 vCPUs (AMD EPYC), summing to 5.2 min.", "revPBE+D3 single point, 2 runs (24 atoms, 256 k-points, spin-polarised): 17 to 22 s each on 16 vCPUs (AMD EPYC).", "revPBE+D3 relaxation, 4 runs (spin-polarised): from 14 s (12 atoms, 256 k-points, 6 steps) to 29 s (24 atoms, 128 k-points, 5 steps) on 16 vCPUs, summing to 89 s.", "revPBE+D3 single point, 4 runs (spin-polarised, light settings): from 19 s (12 atoms, 196 k-points) to 45 s (24 atoms, 98 k-points) on 4 vCPUs (AMD EPYC), summing to 2.1 min.", "revPBE+D3 single point, 2 runs (12 atoms, 196 k-points, spin-polarised, light settings): 65 to 72 s each on 16 vCPUs (AMD EPYC).", "revPBE+D3 single point, with its SCF unconverged (12 atoms, 196 k-points, spin-polarised, light settings): 5.5 min on 4 vCPUs (AMD EPYC).", "revPBE+D3 single point with band energies (12 atoms, 500 k-points, bands at 150 k-points, spin-polarised): 13 s on 16 vCPUs (AMD EPYC).", "s-dftd3, D3 dispersion energies at several volumes (12 atoms): 2 s on 4 vCPUs (Intel Xeon).", "Together these used 2.1 vCPU-hours."]}}